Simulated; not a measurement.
{"formula": "NbMoRu", "space_group": "P4/nmm", "property": "Bader charges", "method": {"name": "r²SCAN, with Bader's analysis of the density", "program": "our DFT code", "known_error": "In our tests on over 100 crystals, our DFT code's and VASP's mean charges of an element differed by 0.01 e in the median, and by about 0.3 e at most, in perchlorates, where our DFT code's match a calculation with all the electrons."}, "notes": ["A Bader charge is not an oxidation state: in a salt it's usually smaller, and in an alloy it also counts how the atoms share the space.", "Our own script averages the atoms' charges, and gives any maximum of the density on a bond between two like atoms of a non-metal or metalloid to those atoms.", "Electrons between the atoms, as in an electride, count as an atom's unless the density has a maximum there."], "values": {"mean_charges_e": {"Nb": 1.01, "Mo": -0.21, "Ru": -0.8}, "mean_basin_volumes_Å3": {"Nb": 13.4, "Mo": 16.6, "Ru": 17.7}}, "structure": {"origin_choice": 2, "cell": {"a": 3.164, "c": 9.521}, "sites": [["Nb", "2c", 0.25, 0.25, 0.2402], ["Mo", "2c", 0.25, 0.25, 0.5773], ["Ru", "2c", 0.25, 0.25, 0.9028]], "relaxed_in": "r²SCAN", "starting_structure": "a calculated one from the Alexandria database"}, "ground_state": {"method": "r²SCAN", "program": "our DFT code", "energy_above_hull_meV_per_atom": 107, "magnetic_order": "none"}, "run_times": {"this_property": ["Our DFT code, r²SCAN single point with Bader charges (6 atoms, 968 k-points): 30 s on 4 vCPUs (Intel Xeon)."]}}